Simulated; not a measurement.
{"formula": "Y2Ni17", "space_group": "P6_3/mmc", "property": "orbital make-up of the electronic states", "method": {"name": "r²SCAN, with Löwdin's projections of the states", "program": "our DFT code", "known_error": "In our tests on 61 crystals, our DFT code and VASP agreed within 0.05 eV on a centre and 1 point on a share nine times in ten, but another choice of orbitals often changes a share by 10 to 60% of itself, and typically moves a centre by 0.1 eV, or by 0.3 for an early metal's d and 0.7 for a metal's p."}, "notes": ["Our DFT code projects the states on free atoms' orbitals, made orthogonal by Löwdin's method, and our own script averages over energy, so counts and shares are approximate.", "A shell's centre is the mean energy of the middle 80% of its filled states, over all its element's atoms, and its marks are the means around their 10% and 90% points. Its count includes its share of the bonds, so a formally empty shell has one too.", "Energies are from the Fermi level, and states are counted down to −12 eV, or −17 for Y 4d. A shell may have gaps between its marks, so its centre is a mean and needn't be a level. Weight in a distant band can pull a mark far out, and the centre too.", "Densities of states are of both spins, and are converged to about 5%, except beside narrow peaks and in dips. Those at the Fermi level are averaged over about 0.1 eV, so beside a steep edge they take in its tail.", "The rest of the states lies in shells that aren't named, such as most elements' outer s, or in no orbital, as between the atoms. Most metals' empty p shells aren't projected on, so their neighbours' counts and shares take in part of that weight.", "The d shell of Y is wide enough to take in part of the neighbours' states, so its weight in the filled states and at the Fermi level can be too high.", "The remaining notes are on the crystal's structure and ground state.", "r²SCAN can give a metal moments that are too large, or that the real one lacks, and can choose the wrong order."], "structure": {"cell": {"a": 8.227, "c": 7.939}, "sites": [["Y", "2b", 0, 0, 0.25], ["Y", "2c", "1/3", "2/3", 0.25], ["Ni", "4f", "1/3", "2/3", 0.6032], ["Ni", "6g", 0.5, 0, 0], ["Ni", "12j", 0.3735, 0.0456, 0.25], ["Ni", "12k", 0.1659, 0.3318, 0.0204]], "relaxed_in": "r²SCAN", "starting_structure": "a calculated one from the Materials Project"}, "values": {"filled_shells": {"Y 4d": {"electrons_per_atom": 2.3, "centre_eV": -2.91, "lower_mark_eV": -5.3, "upper_mark_eV": -0.9}, "Ni 3d": {"electrons_per_atom": 8.8, "centre_eV": -2.19, "lower_mark_eV": -4.0, "upper_mark_eV": -0.7}}, "states_at_the_fermi_level_per_eV_per_atom": 0.98, "mean_states_per_eV_per_atom_in_ranges_from_the_fermi_level": {"−1.5 to 0 eV": 1.9, "−0.3 to 0 eV": 1.02, "0 to 0.3 eV": 1.06, "0 to 1.5 eV": 0.62}, "shares_at_the_fermi_level_percent": {"Ni 3d": 89, "Y 4d": 2, "the rest": 9}, "states_at_the_fermi_level_per_eV_per_atom_of_its_element": {"Y 4d": 0.22, "Ni 3d": 0.98}}, "ground_state": {"method": "r²SCAN", "program": "our DFT code", "energy_above_hull_meV_per_atom": 12, "magnetic_order": "ferromagnetic"}, "notes_on_the_results": {"notes": ["Within 1.5 eV of the Fermi level the density of states, per eV and atom and averaged over about 0.1 eV, is highest (2.72) at −1.25 eV. Within 1.5 eV of the Fermi level it is lowest (0.35) at +0.95 eV."]}, "run_times": {"this_property": ["Our DFT code, r²SCAN single point with density of states (38 atoms, 5×5×5 k-mesh, 9×9×9 k-mesh for the density of states, spin-polarised): 5.0 min on 16 vCPUs (AMD EPYC)."]}}